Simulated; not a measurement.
{"formula": "ZnNiSnF6", "space_group": "P312", "property": "altermagnetism and spin splitting", "method": {"name": "r²SCAN+U (U = 2.4 eV on Ni)", "program": "dft", "known_error": "Its classing of a given order agreed with a second analysis for all 137 antiferromagnets in our tests, so it is as sure as the calculated order and structure."}, "notes": ["These values belong to the calculated collinear order, which may well not be the real one, and another order would have others.", "The values leave out spin–orbit coupling.", "The remaining notes are on the crystal's structure and ground state.", "In our tests on five chlorides and bromides, the gap in r²SCAN with a U was up to 1.5 eV too narrow. We have tested no fluoride, whose gap may be several eV too narrow.", "r²SCAN+U can choose the wrong magnetic order, or give one to a crystal that really has none."], "values": {"is_altermagnet": false, "largest_spin_moment_within_a_sphere_μB": 1.75}, "structure": {"cell": {"a": 5.299, "c": 5.13}, "sites": [["Zn", "1a", 0, 0, 0], ["Ni", "1c", "1/3", "2/3", 0], ["Sn", "1f", "2/3", "1/3", 0.5], ["F", "6l", 0.0306, 0.3365, 0.7852]], "relaxed_in": "r²SCAN+U (U = 2.4 eV on Ni)", "starting_structure": "a calculated one from the Alexandria database"}, "ground_state": {"method": "r²SCAN+U", "program": "dft", "energy_above_hull_meV_per_atom": 49, "magnetic_order": "antiferromagnetic"}, "notes_on_the_results": {"notes": ["In the calculated order, spins are opposed in all of the Ni–Ni pairs at 5.13 Å and in 2/3 at 5.30 Å. The real crystal's pattern can be another.", "It isn't an altermagnet, since a translation takes one spin's atoms to the other's, which makes the two spins' bands the same at every k-point. None of the orders that were searched is one."]}}